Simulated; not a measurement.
{"formula": "ZnCoFe4O8", "space_group": "F-43m", "property": "piezoelectric response", "method": {"name": "r²SCAN+U (U = 2.3 eV on Co and 2.5 eV on Fe), from the Berry phases and stresses of strained cells, the Born charges and the vibrations at Γ, at 0 K, with those charges from Berry phases, and with the electronic permittivity in HSE06, in its magnetic order", "program": "dft", "known_error": "In our tests of r²SCAN on three crystals like wurtzite, d₃₃ was 2 to 20% from the measured one, and a soft crystal's coefficients, or those whose electrons' and atoms' parts largely cancel, can be much further off; none of those tests was on a magnet."}, "notes": ["Perturbation theory here doesn't take r²SCAN with spin, so the electronic permittivity, on which k² and g rest in part, is HSE06's. In our tests HSE06's electronic permittivity was 5% below the measured one in MnO, and 7 to 25% below PBEsol+U's in four oxides.", "The coefficients are the independent ones of one domain, in Voigt's notation, with x along a and y in the plane of a and b. e is for a held strain, and d for a free crystal. Both change sign in the inverted crystal.", "The remaining notes are on the crystal's structure and ground state.", "In our tests on oxides, the gap in r²SCAN with a U missed measured ones by 0.5 eV on average, and was about as often too wide as too narrow.", "r²SCAN+U can choose the wrong magnetic order, or give one to a crystal that really has none."], "caution": "Some of these results are doubtful; see the notes after them.", "structure": {"cell": {"a": 8.453}, "sites": [["Zn", "4a", 0, 0, 0], ["Co", "4c", 0.25, 0.25, 0.25], ["Fe", "16e", 0.6248, 0.6248, 0.6248], ["O", "16e", 0.3848, 0.3848, 0.3848], ["O", "16e", 0.8652, 0.8652, 0.8652]], "relaxed_in": "r²SCAN+U (U = 2.3 eV on Co and 2.5 eV on Fe)", "starting_structure": "a calculated one from the Materials Project"}, "values": {"largest_longitudinal_e_C_per_m2": 0.02, "largest_longitudinal_d_pC_per_N": 0.1, "largest_shear_d_pC_per_N": 0.2, "size_of_hydrostatic_d_pC_per_N": 0.0, "largest_longitudinal_g_mV_m_per_N": 0.8, "largest_thickness_coupling_k2_percent": 0.0, "largest_shear_thickness_coupling_k2_percent": 0.0, "largest_clamped_film_e31f_C_per_m2": 0.02, "largest_harvesting_figure_GPa": 0.0, "e_C_per_m2": {"e14": -0.02}, "d_pC_per_N": {"d14": -0.2}, "elastic_constants_GPa": {"C11": 252, "C12": 151, "C44": 94.7}}, "ground_state": {"method": "r²SCAN+U", "program": "dft", "energy_above_hull_meV_per_atom": 6, "magnetic_order": "ferrimagnetic"}, "notes_on_the_results": {"notes": ["The longitudinal e is largest in size along [111], at −0.02 C/m². Of that, −0.02 comes from the electrons with the atoms held, and 0.00 from the atoms' shifts.", "A plate's most nearly longitudinal thickness vibration has a coupling k² of under 0.1%, however the plate is cut. A shear thickness vibration's k² is under 0.1% in any cut.", "In a film that its substrate holds in the plane, the transverse coefficient e₃₁,f, which is the charge on its faces for a stretch in the plane, is up to 0.02 C/m² in size, with the film's normal along (x, y, z) = (0.55, 0.55, 0.63). The harvesting figure e₃₁,f²/ε is under 0.1 GPa.", "In size, the largest longitudinal d is 0.1 pC/N, along [111]. The largest voltage coefficient g of a plate with electrodes on its faces, which is d over the free crystal's permittivity, both along its normal, is 0.8 mV m/N, along [111]. The largest shear coefficient of any cut is 0.2 pC/N in size, with the field along [001], and the shear in the plane normal to the field. The crystal isn't polar, so an equal pressure on all sides gives no polarisation.", "No total e here reaches 0.1 C/m², and two programs' values can differ by 0.02 C/m², so e and the figures that follow from it are rough.", "For comparison, the crystal was relaxed again and calculated wholly in PBEsol, with a U of 3.32 eV on Co and 3.5 eV on Fe. Its volume there is 0.6% smaller. Its gap on the k-mesh is then 0.50 eV. That gives a largest longitudinal e of 0.05 C/m² and d of 0.3 pC/N. That relaxation, and any run in PBEsol with phonons or Berry phases, count in this record's times, but not in its values.", "The remaining notes are on the crystal's structure and ground state.", "Learned potentials relaxed some other structures of this formula and put them higher, and DFT didn't calculate them, so one may still be lower."]}, "run_times": {"this_property": ["r²SCAN+U finite-difference Γ-point phonons with their ground state (14 atoms, 5×5×5 k-mesh, spin-polarised): 1.7 min on 16 vCPUs (Intel Xeon).", "r²SCAN+U single point with Berry-phase polarisation, 12 runs (14 atoms, spin-polarised): from 24 s (5×5×5 k-mesh) to 66 s (6×6×6 k-mesh) on 4 vCPUs (Intel Xeon), summing to 8.0 min.", "HSE06 single point (14 atoms, 3×3×3 k-mesh, spin-polarised): 32 s on 16 vCPUs (Intel Xeon).", "HSE06 DFPT permittivity and Born charges with their ground state (14 atoms, 3×3×3 k-mesh, further k-points of its own for the field's response, spin-polarised): 1.9 min on 16 vCPUs (AMD EPYC).", "PBEsol+U single point, 6 runs (14 atoms, spin-polarised): from 7 s (4×4×4 k-mesh, light settings) to 24 s (8×8×8 k-mesh) on 4 vCPUs (AMD EPYC), summing to 68 s.", "PBEsol+U search for the lowest filling of the orbitals, 2 runs (14 atoms, 16 k-points, spin-polarised, light settings): 5 to 21 s each on 4 vCPUs (AMD EPYC).", "PBEsol+U relaxation (14 atoms, 5×5×5 k-mesh, spin-polarised, 5 steps): 19 s on 4 vCPUs (AMD EPYC).", "PBEsol+U single point with band energies, 2 runs (14 atoms, 7×7×7 k-mesh, spin-polarised): 19 s (bands at 2 k-points) and 28 s (bands at 47 k-points) on 4 vCPUs (AMD EPYC).", "PBEsol+U DFPT Γ-point phonons, permittivity and Born charges with their ground state (14 atoms, 6×6×6 k-mesh, further k-points of its own for the field's response, spin-polarised): 1.9 min on 16 vCPUs (Intel Xeon).", "PBEsol+U single point with Berry-phase polarisation, 3 runs (14 atoms, 6×6×6 k-mesh, spin-polarised): 20 to 53 s each on 4 vCPUs (Intel Xeon), summing to 2.0 min.", "Together these used 2.5 vCPU-hours."]}}